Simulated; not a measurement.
{"formula": "CuMgNiF6", "space_group": "P4_2nm", "property": "altermagnetism and spin splitting", "method": {"name": "r²SCAN+U (U = 3 eV on Cu and 2.4 eV on Ni)", "program": "dft", "known_error": "Its classing of a given order agreed with a second analysis for all 137 antiferromagnets in our tests, and r²SCAN overstated the largest splitting by 40% in the one metal that we set against photoemission (Yang et al., arXiv:2405.12575)."}, "notes": ["These values belong to the calculated collinear order, which may well not be the real one, and another order would have others.", "In the calculated order, spins are parallel out to 3.13 Å, and opposed in all of the Cu–Ni pairs at 3.61 Å and in none of the Cu–Cu pairs at 4.60 Å. The real crystal's pattern can be another.", "A mean splitting is over a k-mesh with points where symmetry allows no splitting, which in our tests made it typically 5% too low, and can hide most of a small one.", "The remaining notes are on the crystal's structure and ground state.", "In our tests on five chlorides and bromides, the gap in r²SCAN with a U was up to 1.5 eV too narrow. We have tested no fluoride, whose gap may be several eV too narrow.", "r²SCAN+U can choose the wrong magnetic order, or give one to a crystal that really has none.", "Where Cu is beyond divalent, the gap and the moments can be false: r²SCAN with a U gave both to LaCuO₃, whose films are paramagnetic metals (Wang et al., arXiv:2504.07369, 2025)."], "caution": "The crystal's structure or ground state is in some doubt; see the notes after the results.", "structure": {"cell": {"a": 4.597, "c": 9.406}, "sites": [["Cu", "2a", 0, 0, 0], ["Mg", "2a", 0, 0, 0.3324], ["Ni", "2a", 0, 0, 0.6676], ["F", "4c", 0.2023, 0.2023, 0.4979], ["F", "4c", 0.198, 0.198, 0.1717], ["F", "4c", 0.2006, 0.2006, 0.8297]], "relaxed_in": "r²SCAN+U (U = 3 eV on Cu and 2.4 eV on Ni)", "starting_structure": "a calculated one from the Alexandria database"}, "values": {"is_altermagnet": true, "largest_spin_moment_within_a_sphere_μB": 1.74, "wave_type": "d", "mean_splitting_in_the_top_1_eV_of_filled_states_eV": 0.035, "mean_splitting_in_the_bottom_1_eV_of_empty_states_eV": 0.067, "largest_splitting_in_those_filled_states_eV": 0.181, "is_clearly_below_other_sorts_of_order": false, "best_other_order_less_best_altermagnet_meV_per_magnetic_atom": 0.2}, "ground_state": {"method": "r²SCAN+U", "program": "dft", "energy_above_hull_meV_per_atom": 16, "magnetic_order": "antiferromagnetic", "kind_of_order_is_decided_in_this_method": false}, "notes_on_the_results": {"notes": ["It is an altermagnet, of d-wave type. No translation or inversion takes one spin's atoms to the other's, but a fourfold screw rotation does. So the two spins' bands are split, with a sign that changes across two surfaces through Γ. Of the orders that were searched, the best that isn't an altermagnet lies within 0.5 meV per Cu or Ni atom of it, which is too close to rank. An order that alternates from cell to cell is no altermagnet. For each of the 5 distinct ways to double the cell, the one that is most like this order was also run, with no atom moved from this order's own relaxed structure. The lowest of those, which alternates across the (001) planes, lies within 0.5 meV per Cu or Ni atom of it, which is too close to rank. The energy that is given for the best other order counts the lowest of the doubled cells too.", "The splittings leave out spin–orbit coupling, and are between each band and the same band of the other spin at its k-point. The largest splitting found in the top 1 eV of the filled states is 0.18 eV, between −0.49 and −0.31 eV from the valence top, at a point near k = (0.21, 0.21, 0.17). Bands are paired in order of energy, which understates a splitting where they cross. Here k is in the reciprocal axes of the conventional cell.", "The remaining notes are on the crystal's structure and ground state.", "The magnetic order is undecided, since the lowest states are too close to rank with confidence."]}, "run_times": {"this_property": ["r²SCAN+U single point (18 atoms, 128 k-points, spin-polarised): 47 s on 4 vCPUs (AMD EPYC).", "r²SCAN+U single point, 5 runs (36 atoms, 64 k-points, spin-polarised): 28 to 47 s each on 16 vCPUs (AMD EPYC), summing to 3.3 min.", "Together these used 55 vCPU-minutes."]}}